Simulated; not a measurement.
{"material": "amorphous Sc₀.₉Al₀.₁O₁.₅ on monolayer WSe₂", "family": "amorphous insulators on monolayer channels", "design": {"channel": "WSe2", "host": "Sc", "guest": "Al", "share": 0.1, "nitrogen": 0}, "what": "one periodic stack of amorphous Sc₀.₉Al₀.₁O₁.₅ and monolayer WSe₂, with two interfaces", "formula": "Al5Sc45W12H8O79Se24", "method": "A stack is periodic, with one perfect trigonal prismatic sheet of 12 formula units between the two faces of a film of the insulator. The film was melted and quenched alone by the learned potential PET-MAD, with every mass set to 25 u, and four hydrogens on each face, which extra anions balance (two H₂O in an oxide). Restraints kept it within 21 Å, the anions apart, and each hydrogen on an anion near its face. That potential, with D3's dispersion, laid the sheet on the film and set the stack's height. Then r²SCAN+rVV10 relaxed its atoms for up to about eight steps at Γ, and r²SCAN at one other k-point lined up the sheet and the film's middle by the potentials at their atoms. The insulator's edges are medians over 6 cells of the glass alone, which PET-MAD quenched and r²SCAN relaxed. They are from PBE0 with 1/ε∞ of exact exchange, in one snapshot of PET-MAD's zero-point and 300 K vibrations. The sheet is cut from the 2H crystal, as r²SCAN+rVV10 relaxes that. Its edges are the free sheet's in HSE06, each moved as spin–orbit coupling moves r²SCAN's. The code is our DFT code, but for the crystal, the spin–orbit shifts and the glass's ε∞, which are VASP's.", "check_against_measurements": {"summary": "This method failed its check, against 20 barriers for holes by photoemission on MoS₂ and WS₂ of one or more layers. A change of insulator was 1.31 eV off (root mean square), where 0.5 was allowed and predicting no change gives 1.28. The values were 1.0 eV off, and the worst, one each of TiO₂ and ZnO, 2.5 eV. Three changes of channel on silica were 0.95 eV off, against 0.57. Six conduction edges by internal photoemission were from 0.4 eV too low to 1.4 eV too high. These figures are from before hydrogen was tethered to the anions in the melt. The channel's gap, which the barrier for electrons subtracts, is unchecked, as are the density, the permittivity and the bonds.", "properties": {}}, "caveats": ["The barriers rest on the dipoles of the film's faces, which the potential and the assumed amount of hydrogen set, and the standard errors leave that out. The potential feels no long-range field, and nothing keeps a film unpolarised. So a stack's barriers are for the film's middle, between faces whose own can differ by 2 eV. An insulator that is grown on a sheet may meet it quite differently, and its screening of the sheet's gap isn't included.", "A stack has a gap if r²SCAN gives it over 0.3 eV at its one k-point. The others are averaged in, and the mean is unsound if they are the majority.", "By our own rule, a cell is partly crystallised if its cations' strongest Bragg peak is over half a perfect crystal's. Glassy ones have 0.15 to 0.4 of it, and some lie between.", "The hybrid's gaps of these glasses can miss those of real films by about 2 eV either way. Silica's is 9.9 eV against a measured 8.9 (Afanas'ev and Stesmans, 2000).", "The quick quench leaves defects in some films, such as molecules of water, or silicon with under four anions."], "this_stack": {"electron_barrier_ev": 2.1, "hole_barrier_ev": 2.096, "r2scan_gap_at_one_k_point_ev": 2.262}, "mean_of_all_stacks": {"electron_barrier_ev": 2.127, "hole_barrier_ev": 2.07, "percent_with_a_gap": 100.0}, "partly_crystallised": false, "strongest_bragg_peak_of_the_cations": 0.341, "closest_pair_across_without_hydrogen": {"atoms": "Se–O", "angstrom": 2.94}, "hydrogens_on_no_anion": 0, "oxygens_with_two_or_more_hydrogens": 1, "quench_ps": 15.3, "structure_from_learned_potential": {"lattice_angstrom": [[11.424, 0.0, 0.0], [-5.712, 9.894, 0.0], [0.0, 0.0, 23.092]], "sites_fractional": [["W", 0.1678, 0.651, 0.0722], ["Se", 0.836, 0.3186, 0.0033], ["Se", 0.835, 0.3165, 0.1428], ["W", 0.3347, 0.9843, 0.072], ["Se", 0.0011, 0.6507, 0.0001], ["Se", 0.0016, 0.6517, 0.1448], ["W", 0.1678, 0.1506, 0.0719], ["Se", 0.8351, 0.8176, 0.9994], ["Se", 0.8325, 0.8162, 0.1432], ["W", 0.3347, 0.4847, 0.0711], ["Se", 0.0017, 0.1511, 0.9999], ["Se", 0.0007, 0.1492, 0.1441], ["W", 0.4994, 0.8163, 0.0706], ["Se", 0.1677, 0.4845, 0.9996], ["Se", 0.1702, 0.4857, 0.1439], ["W", 0.502, 0.3174, 0.0717], ["Se", 0.1678, 0.9839, 0.0], ["Se", 0.1674, 0.9838, 0.1439], ["W", 0.6671, 0.651, 0.0711], ["Se", 0.3348, 0.3168, 0.9996], ["Se", 0.3357, 0.3182, 0.1428], ["W", 0.8338, 0.9834, 0.0714], ["Se", 0.5008, 0.6502, 0.9988], ["Se", 0.5007, 0.6511, 0.1432], ["W", 0.6649, 0.1478, 0.0721], ["Se", 0.3329, 0.8174, 0.9994], ["Se", 0.3348, 0.8175, 0.1441], ["W", 0.8352, 0.4873, 0.073], ["Se", 0.5013, 0.1505, 0.9995], ["Se", 0.501, 0.1507, 0.1442], ["W", 0.0007, 0.8169, 0.0722], ["Se", 0.6689, 0.4844, 1.0], ["Se", 0.6668, 0.4856, 0.144], ["W", 0.0051, 0.318, 0.0726], ["Se", 0.6675, 0.9843, 0.9989], ["Se", 0.6648, 0.9799, 0.1422], ["Sc", 0.8064, 0.2652, 0.5245], ["Sc", 0.7132, 0.4854, 0.5084], ["O", 0.1412, 0.0522, 0.7893], ["Al", 0.1332, 0.411, 0.7284], ["Sc", 0.6048, 0.3658, 0.7711], ["O", 0.787, 0.977, 0.5924], ["Sc", 0.6056, 0.1081, 0.3762], ["Sc", 0.9669, 0.611, 0.5942], ["O", 0.53, 0.1133, 0.6506], ["Sc", 0.6612, 0.9078, 0.4568], ["O", 0.2985, 0.387, 0.5441], ["Sc", 0.9336, 0.0462, 0.5207], ["Sc", 0.5054, 0.5977, 0.7543], ["Al", 0.1459, 0.0704, 0.4156], ["O", 0.787, 0.2701, 0.8722], ["Sc", 0.0791, 0.5174, 0.4583], ["O", 0.0706, 0.9094, 0.4504], ["O", 0.7143, 0.2604, 0.7399], ["O", 0.9247, 0.6829, 0.5173], ["O", 0.0603, 0.9886, 0.5683], ["O", 0.8475, 0.8184, 0.3633], ["O", 0.1436, 0.9788, 0.3455], ["O", 0.2577, 0.1791, 0.4766], ["Sc", 0.7985, 0.4504, 0.3821], ["Sc", 0.4848, 0.8007, 0.3451], ["O", 0.6036, 0.3363, 0.866], ["O", 0.0303, 0.1243, 0.4425], ["O", 0.8767, 0.0829, 0.7884], ["O", 0.3356, 0.2937, 0.6446], ["O", 0.0321, 0.4526, 0.2715], ["O", 0.7044, 0.3505, 0.2606], ["Sc", 0.7366, 0.346, 0.6556], ["O", 0.0069, 0.576, 0.3861], ["O", 0.1543, 0.2747, 0.7501], ["O", 0.971, 0.9501, 0.26], ["Sc", 0.3266, 0.9666, 0.6355], ["O", 0.8061, 0.2739, 0.3579], ["O", 0.7548, 0.0893, 0.257], ["Sc", 0.8774, 0.7636, 0.4455], ["Sc", 0.0182, 0.9001, 0.6507], ["O", 0.1342, 0.7793, 0.2739], ["O", 0.8154, 0.3969, 0.4631], ["O", 0.5656, 0.7171, 0.4096], ["O", 0.416, 0.858, 0.6073], ["Sc", 0.1407, 0.4206, 0.5795], ["Sc", 0.7062, 0.7723, 0.5768], ["O", 0.2471, 0.2255, 0.3698], ["Sc", 0.3088, 0.2238, 0.7303], ["Sc", 0.1249, 0.8723, 0.527], ["Sc", 0.4301, 0.2842, 0.4222], ["O", 0.7968, 0.2111, 0.6153], ["O", 0.8328, 0.7375, 0.6277], ["O", 0.4963, 0.7528, 0.7944], ["O", 0.9699, 0.0314, 0.6918], ["O", 0.7046, 0.7325, 0.7562], ["O", 0.2178, 0.0216, 0.6849], ["Sc", 0.4724, 0.5987, 0.4802], ["O", 0.4976, 0.9955, 0.3113], ["O", 0.7872, 0.4255, 0.574], ["O", 0.3461, 0.8705, 0.725], ["O", 0.7938, 0.5352, 0.7817], ["O", 0.0583, 0.203, 0.576], ["O", 0.1206, 0.3921, 0.3966], ["O", 0.1019, 0.5744, 0.5542], ["O", 0.8075, 0.6017, 0.3072], ["O", 0.6378, 0.4411, 0.6854], ["O", 0.9819, 0.1448, 0.3249], ["O", 0.009, 0.4171, 0.7733], ["Sc", 0.835, 0.2924, 0.2713], ["Sc", 0.9812, 0.8116, 0.3044], ["O", 0.4955, 0.4653, 0.3152], ["O", 0.4414, 0.1663, 0.7613], ["O", 0.6127, 0.9347, 0.6934], ["Sc", 0.6231, 0.0227, 0.6061], ["O", 0.3911, 0.4394, 0.4267], ["Sc", 0.3044, 0.4378, 0.3443], ["Sc", 0.32, 0.7157, 0.543], ["Sc", 0.1429, 0.1312, 0.292], ["O", 0.0624, 0.3609, 0.6593], ["Sc", 0.69, 0.9017, 0.7653], ["O", 0.451, 0.409, 0.7702], ["Al", 0.0299, 0.1018, 0.762], ["O", 0.3269, 0.0589, 0.5595], ["O", 0.538, 0.7797, 0.5269], ["O", 0.5042, 0.9157, 0.4232], ["O", 0.5335, 0.3108, 0.4988], ["Sc", 0.8145, 0.9633, 0.3054], ["Sc", 0.5358, 0.0705, 0.7343], ["Sc", 0.7823, 0.638, 0.7062], ["O", 0.2115, 0.3372, 0.267], ["Sc", 0.1689, 0.9051, 0.7608], ["Sc", 0.9322, 0.1532, 0.6411], ["Sc", 0.1468, 0.6358, 0.3227], ["Sc", 0.4216, 0.7369, 0.6681], ["Sc", 0.4395, 0.4805, 0.6108], ["O", 0.3222, 0.586, 0.6079], ["Sc", 0.9743, 0.5809, 0.7606], ["O", 0.7331, 0.0124, 0.3762], ["Sc", 0.2949, 0.9559, 0.3023], ["O", 0.1447, 0.7308, 0.805], ["O", 0.1265, 0.8067, 0.6105], ["Sc", 0.9239, 0.195, 0.3966], ["Sc", 0.2372, 0.1851, 0.5703], ["Sc", 0.5203, 0.3103, 0.2874], ["O", 0.3205, 0.6204, 0.3242], ["O", 0.6008, 0.1111, 0.5316], ["O", 0.2819, 0.5776, 0.4791], ["O", 0.7233, 0.5669, 0.4245], ["O", 0.2564, 0.8179, 0.4925], ["O", 0.805, 0.1038, 0.4814], ["O", 0.7962, 0.8482, 0.4957], ["O", 0.021, 0.3461, 0.5019], ["O", 0.4139, 0.0779, 0.4373], ["Sc", 0.1957, 0.3276, 0.4629], ["Sc", 0.3113, 0.7308, 0.7851], ["Al", 0.3444, 0.8995, 0.4312], ["O", 0.5915, 0.5707, 0.5463], ["O", 0.2764, 0.8168, 0.3666], ["O", 0.6269, 0.7849, 0.2986], ["Al", 0.4681, 0.1365, 0.5118], ["O", 0.2845, 0.5773, 0.732], ["O", 0.6274, 0.0345, 0.8071], ["Sc", 0.8374, 0.2385, 0.7957], ["O", 0.5353, 0.6445, 0.666], ["O", 0.9939, 0.7772, 0.7252], ["O", 0.9109, 0.5309, 0.6759], ["O", 0.3417, 0.143, 0.2699], ["O", 0.5753, 0.2836, 0.3677], ["Sc", 0.6529, 0.6489, 0.3463], ["H", 0.7827, 0.5342, 0.2764], ["H", 0.0925, 0.4158, 0.266], ["H", 0.6565, 0.0461, 0.26], ["H", 0.2729, 0.3777, 0.2349], ["H", 0.6146, 0.0395, 0.848], ["H", 0.6234, 0.4108, 0.8916], ["H", 0.6768, 0.3128, 0.8737], ["H", 0.8389, 0.2995, 0.9075]]}, "structure_after_r2scan": {"lattice_angstrom": [[11.424, 0.0, 0.0], [-5.712, 9.894, 0.0], [0.0, 0.0, 23.092]], "sites_fractional": [["W", 0.193, 0.6402, 0.0696], ["Se", 0.863, 0.3074, 0.001], ["Se", 0.8609, 0.3063, 0.1416], ["W", 0.3611, 0.9744, 0.0697], ["Se", 0.0269, 0.6399, 0.997], ["Se", 0.0282, 0.6414, 0.143], ["W", 0.194, 0.1397, 0.0701], ["Se", 0.8619, 0.8078, 0.9967], ["Se", 0.8594, 0.8053, 0.1413], ["W", 0.3619, 0.4746, 0.069], ["Se", 0.0289, 0.1411, 0.9975], ["Se", 0.0273, 0.1389, 0.1429], ["W", 0.527, 0.8054, 0.0683], ["Se", 0.1939, 0.4734, 0.9973], ["Se", 0.1968, 0.4761, 0.1419], ["W", 0.5287, 0.3064, 0.0697], ["Se", 0.1943, 0.9739, 0.9974], ["Se", 0.1936, 0.9725, 0.1423], ["W", 0.6933, 0.6407, 0.0684], ["Se", 0.3613, 0.3059, 0.9974], ["Se", 0.3626, 0.3082, 0.1416], ["W", 0.8615, 0.9738, 0.0694], ["Se", 0.5268, 0.6395, 0.9956], ["Se", 0.5279, 0.6407, 0.1415], ["W", 0.692, 0.1374, 0.0702], ["Se", 0.3595, 0.807, 0.997], ["Se", 0.3616, 0.8068, 0.1416], ["W", 0.8619, 0.4764, 0.0707], ["Se", 0.5281, 0.1398, 0.9971], ["Se", 0.5272, 0.1394, 0.1428], ["W", 0.0276, 0.8062, 0.0696], ["Se", 0.6954, 0.4736, 0.9976], ["Se", 0.6938, 0.4764, 0.1417], ["W", 0.0309, 0.3069, 0.0708], ["Se", 0.6947, 0.9739, 0.9966], ["Se", 0.6921, 0.969, 0.1409], ["Sc", 0.7994, 0.2679, 0.5248], ["Sc", 0.7047, 0.488, 0.5091], ["O", 0.1338, 0.0565, 0.7896], ["Al", 0.1244, 0.4143, 0.7296], ["Sc", 0.5965, 0.3673, 0.7706], ["O", 0.7805, 0.9801, 0.5933], ["Sc", 0.6002, 0.1099, 0.3756], ["Sc", 0.9597, 0.6148, 0.5949], ["O", 0.5244, 0.1164, 0.6511], ["Sc", 0.6548, 0.9106, 0.4571], ["O", 0.2923, 0.3925, 0.545], ["Sc", 0.9272, 0.0491, 0.5213], ["Sc", 0.4966, 0.6007, 0.7555], ["Al", 0.1399, 0.0736, 0.4167], ["O", 0.7753, 0.2759, 0.8729], ["Sc", 0.0722, 0.5218, 0.4597], ["O", 0.0632, 0.9131, 0.4516], ["O", 0.7062, 0.2624, 0.7401], ["O", 0.918, 0.6856, 0.5179], ["O", 0.0541, 0.9922, 0.5692], ["O", 0.8409, 0.8204, 0.3639], ["O", 0.1355, 0.9798, 0.3469], ["O", 0.2509, 0.1835, 0.478], ["Sc", 0.7915, 0.452, 0.3827], ["Sc", 0.4783, 0.8029, 0.3453], ["O", 0.5884, 0.3364, 0.8656], ["O", 0.0236, 0.1276, 0.443], ["O", 0.869, 0.0875, 0.7875], ["O", 0.328, 0.2976, 0.6456], ["O", 0.0283, 0.4549, 0.271], ["O", 0.6973, 0.3476, 0.2602], ["Sc", 0.7297, 0.3481, 0.6559], ["O", 0.9995, 0.5773, 0.3868], ["O", 0.1469, 0.279, 0.7511], ["O", 0.9655, 0.9516, 0.2605], ["Sc", 0.3204, 0.9705, 0.6363], ["O", 0.8006, 0.2764, 0.3578], ["O", 0.7469, 0.0896, 0.2574], ["Sc", 0.8709, 0.7658, 0.4462], ["Sc", 0.0117, 0.9034, 0.6514], ["O", 0.1278, 0.7808, 0.275], ["O", 0.8072, 0.3988, 0.4636], ["O", 0.5591, 0.7201, 0.4102], ["O", 0.4096, 0.8614, 0.6083], ["Sc", 0.1333, 0.4241, 0.5807], ["Sc", 0.7001, 0.775, 0.5769], ["O", 0.2408, 0.2265, 0.3707], ["Sc", 0.3002, 0.2264, 0.7312], ["Sc", 0.1191, 0.8761, 0.5276], ["Sc", 0.4236, 0.288, 0.4219], ["O", 0.79, 0.2139, 0.6155], ["O", 0.8265, 0.7403, 0.6281], ["O", 0.4895, 0.7579, 0.7945], ["O", 0.9656, 0.0363, 0.6922], ["O", 0.6961, 0.7352, 0.7567], ["O", 0.2103, 0.0237, 0.6857], ["Sc", 0.4639, 0.6004, 0.4809], ["O", 0.489, 0.995, 0.3118], ["O", 0.7804, 0.4288, 0.5745], ["O", 0.3394, 0.8718, 0.7255], ["O", 0.7849, 0.5373, 0.7828], ["O", 0.0518, 0.2066, 0.5764], ["O", 0.1146, 0.3953, 0.3975], ["O", 0.0955, 0.5786, 0.5546], ["O", 0.8007, 0.6017, 0.3083], ["O", 0.6307, 0.4438, 0.6857], ["O", 0.9762, 0.1488, 0.3246], ["O", 1.0, 0.4202, 0.7743], ["Sc", 0.8308, 0.293, 0.2711], ["Sc", 0.9744, 0.8127, 0.3052], ["O", 0.4891, 0.4645, 0.3171], ["O", 0.433, 0.1676, 0.7607], ["O", 0.6059, 0.9379, 0.6944], ["Sc", 0.6162, 0.0251, 0.6061], ["O", 0.3828, 0.4421, 0.4271], ["Sc", 0.2965, 0.4392, 0.3448], ["Sc", 0.314, 0.7189, 0.5443], ["Sc", 0.1368, 0.1319, 0.2927], ["O", 0.0539, 0.3639, 0.6605], ["Sc", 0.6827, 0.9045, 0.7665], ["O", 0.4438, 0.4116, 0.7703], ["Al", 0.0228, 0.1062, 0.7625], ["O", 0.3204, 0.0626, 0.5605], ["O", 0.5313, 0.7826, 0.5275], ["O", 0.4989, 0.9208, 0.4235], ["O", 0.5254, 0.3133, 0.4988], ["Sc", 0.8083, 0.9648, 0.3057], ["Sc", 0.5285, 0.0719, 0.7349], ["Sc", 0.7748, 0.6411, 0.7068], ["O", 0.2095, 0.3369, 0.2663], ["Sc", 0.1614, 0.9083, 0.7621], ["Sc", 0.9252, 0.1565, 0.642], ["Sc", 0.1405, 0.6364, 0.3234], ["Sc", 0.4136, 0.7417, 0.6703], ["Sc", 0.4317, 0.485, 0.6122], ["O", 0.3144, 0.5896, 0.6095], ["Sc", 0.9663, 0.5849, 0.7615], ["O", 0.7276, 0.0145, 0.3768], ["Sc", 0.2872, 0.9565, 0.3041], ["O", 0.1373, 0.735, 0.8058], ["O", 0.1192, 0.8102, 0.6112], ["Sc", 0.9178, 0.198, 0.3965], ["Sc", 0.2307, 0.1891, 0.5711], ["Sc", 0.514, 0.3099, 0.2881], ["O", 0.3148, 0.6218, 0.3248], ["O", 0.5929, 0.114, 0.5319], ["O", 0.2752, 0.581, 0.4799], ["O", 0.7155, 0.5692, 0.4252], ["O", 0.2507, 0.821, 0.4936], ["O", 0.7988, 0.1068, 0.4821], ["O", 0.7898, 0.8509, 0.4965], ["O", 0.0142, 0.3499, 0.5031], ["O", 0.4027, 0.0791, 0.4376], ["Sc", 0.188, 0.3308, 0.4642], ["Sc", 0.3031, 0.7326, 0.787], ["Al", 0.3381, 0.9017, 0.432], ["O", 0.5844, 0.5737, 0.5472], ["O", 0.2688, 0.8162, 0.3682], ["O", 0.6209, 0.7868, 0.2992], ["Al", 0.46, 0.139, 0.5117], ["O", 0.2758, 0.5801, 0.7336], ["O", 0.6214, 0.0393, 0.8081], ["Sc", 0.8285, 0.2419, 0.7966], ["O", 0.526, 0.6473, 0.6678], ["O", 0.9864, 0.7791, 0.7258], ["O", 0.9017, 0.5339, 0.6768], ["O", 0.3344, 0.1427, 0.271], ["O", 0.5691, 0.2839, 0.3681], ["Sc", 0.6458, 0.6504, 0.3472], ["H", 0.7774, 0.536, 0.277], ["H", 0.0896, 0.4199, 0.2638], ["H", 0.6484, 0.045, 0.2581], ["H", 0.2779, 0.3774, 0.2367], ["H", 0.6077, 0.0458, 0.8488], ["H", 0.6163, 0.4187, 0.887], ["H", 0.6613, 0.3127, 0.8737], ["H", 0.8368, 0.3247, 0.9039]]}, "definitions": "The barrier for holes is the channel's valence edge less the insulator's, and that for electrons is the insulator's conduction edge less the channel's. By our own rule, the glass's valence edge passes over one filled level for every 20 anions, which in oxides usually puts it 0.2 to 0.7 eV under the highest, and with nitrogen can put it further. Its conduction edge passes over up to as many empty levels that are spread over fewer than ten atoms.", "run_times": ["r²SCAN and HSE06 on the channel in our DFT code, 2 runs (3 to 12 atoms): 24 to 45 s each on 16 vCPUs (AMD EPYC, Intel Xeon).", "melt, quench and vibrations of the glass with PET-MAD, 6 runs (105 atoms): 1,690 to 1,758 s each on 4 vCPUs (AMD EPYC).", "r²SCAN relaxation of the glass in our DFT code, 6 runs (105 atoms): 90 to 302 s each on 16 vCPUs (AMD EPYC, Intel Xeon).", "levels of the glass in our DFT code, once with HSE06 and twice with dielectric-dependent PBE0, 6 runs (105 atoms): 228 to 776 s each on 16 vCPUs (AMD EPYC, Intel Xeon).", "melt and quench of the film with PET-MAD, 16 runs (137 atoms): 1,445 to 3,512 s each on 4 vCPUs (AMD EPYC).", "relaxation of the sheet on the film with PET-MAD and D3, 16 runs (173 atoms): 386 to 1,202 s each on 4 vCPUs (AMD EPYC).", "r²SCAN+rVV10 relaxation of the stack in our DFT code, 16 runs (173 atoms): 85 to 208 s each on 16 vCPUs (AMD EPYC, Intel Xeon)."]}